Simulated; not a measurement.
{"film": "amorphous In–Ga–Zn oxide (In:Ga:Zn = 5:1:6)", "defect": "one added H", "method": "Plane-wave PAW DFT in VASP 6.6.1, with the potentials In_d, Ga_d_GW, Zn, O and H, at 450 eV, in a periodic amorphous cell of about 72 metal atoms, made self-consistent at the one k-point (¼, ¼, ¼). Each run begins with a rough one in PBEsol, which in a charged cell gives a BRMIX warning, as it starts from neutral atoms. Every run is a single point at a structure that r²SCAN relaxed in our DFT code, in a cell that a learned potential had quenched. A defect's structure is a minimum from a search about one site. It needn't be the lowest there, nor its charge the stable one. The cell has one defect for about 100 O, and a uniform background cancels any charge. Its O are matched to the perfect film's by the least movement, which also names any vacant site, and a distance from the defect is from the nearest of that site and its H. r²SCAN and LAK are meta-GGAs, and HSE06 is a screened hybrid. A shift is a core electron's binding energy, as XPS sees it, less its element's mean in the perfect cell. An initial-state shift has no hole, and is that of the depth of r²SCAN's 1s level, for the metals too. A shift with the hole comes from the cost in total energy of taking an electron from one atom's O 1s, In 3d, Ga 2p or Zn 2p shell and out of the cell, while the valence electrons relax, without spin, and the atoms and the other core electrons are held. That cost less the 1s level's depth is set against its mean over eight O, or two atoms of that metal, drawn at random from the perfect cell, and the difference is added to the initial-state shift. A defect's cell is aligned with the perfect one on the levels of the half of the atoms that lie furthest from the defect. The atoms described are any hydroxyl's O, the nearest metal to any H on metal and, where electrons are trapped, the nearby metal or pair of metals whose spheres gain most s electrons in r²SCAN. Beside an H, those must also match the metals that hold the electrons in our DFT code. If that leaves no O or no metal, the most changed one is added, which is that within 4 Å whose 1s level the defect moves most, up or down. In, Ga and Zn count as bonded to O within 2.65, 2.35 and 2.5 Å, and to H within 2.45, 2.2 and 2.25, and H to O within 1.3.", "film's_making": "The film is modelled by 7 cubic, periodic and stoichiometric cells of 162 atoms, with no surface and no hydrogen of their own. A learned potential cooled each from a melt, at 10 K/ps from 1,900 to 700 K, at no pressure. 1 more of this film's cells was dropped for beginning to crystallise. r²SCAN relaxed the cells to zero pressure, though a cube keeps a shear stress of about 1 GPa, and aged them: it put a vacancy (neutral, and +2) or a proton at each O, or a hydride beside each metal atom, relaxed, undid that and relaxed again, and kept any form that was over 0.04 eV lower with no O–O or metal–metal bond. A wider search can still find lower ones. A sputtered or ALD film isn't made so, and its structure may differ.", "known_errors": "An initial-state shift can have the wrong sign beside a defect: in our first 450 or so defects, r²SCAN's hole added 0.4 to 1.0 eV at a hydroxyl, and took 0.3 to 1.0 eV from a metal with trapped electrons, 0.2 ± 0.1 from a hydride's metal and 0.1 ± 0.2 from an O beside a vacancy. Beside a charged defect that was alone, with no free carriers, the shifts would be roughly 0.2 eV higher for each positive charge and lower for each negative one, which can be 100% of them, and that isn't added. The few drawn atoms leave the zero of the shifts with a hole unsure by about 0.04 eV, or 8% of a shift of 0.5 eV. In five defects' cells, a cutoff of 600 eV or four k-points moved r²SCAN's shifts by at most 0.01 eV, or 2% of their mean size. Between gases, such shifts were within about 5% of those of PySCF with all electrons, though each metal had only two or three gases. No larger cell was tried, and no second code has repeated a film.", "lab_check": "Against hydroxyls' measured O 1s shifts in eight crystalline hydroxides and oxyhydroxides, r²SCAN's were 14% (0.16 eV) off on average, mostly too small, which passes our bar of 25%. LAK's and HSE06's were 12% off. In amorphous InGaZnO₄, ZnGa₂O₄ and ZnAl₂O₄, seven separations of O 1s from a metal's line, less the same in that metal's own oxide, were 92% (0.23 eV) off in r²SCAN, which misses that bar, though the sources themselves scatter by 0.1 to 0.3 eV. The shifts of metal–metal bonds in GaSe and InSe had the right sign and were 33% too small, but are too few for a test. No shift at a vacancy or a hydride was checked.", "series": "XPS shifts: added H atoms in amorphous In–Ga–Zn oxide (In:Ga:Zn = 5:1:6)", "cell": {"name": "cell 3, site 97", "atoms_with_no_defect": "In30 Ga6 Zn36 O90", "side_Å": 12.78, "film's_density_g/cm³": 6.14}, "charge": "+1", "hydrogen_is": "a hydroxyl", "atoms_within_4_Å_of_the_defect_or_described_below,_by_their_numbers_in_this_cell,_xyz_in_Å": "H 162: 0.00 0.00 0.00; O 80: -0.23 0.04 0.97; O 125: 0.38 0.00 -1.59; Zn 55: 1.58 0.67 1.72; Zn 52: -0.94 2.02 1.10; In 17: -1.70 -1.65 0.82; Zn 54: 2.24 -0.33 -1.12; Ga 35: -0.45 1.62 -2.01; O 118: -1.70 1.96 -0.72; O 158: 2.51 1.17 0.10; O 159: -2.27 -1.52 -1.18; O 111: 2.50 -2.10 -0.39; Zn 65: -3.22 0.74 -0.67; In 6: -0.27 -1.23 -3.15; O 152: 2.20 -1.09 2.35; O 155: 0.51 3.26 0.90; O 94: -3.21 -0.01 1.21; O 98: -0.61 -3.59 -0.07; O 97: -0.81 -2.53 2.57; Zn 37: 1.20 -3.50 -0.79; O 150: -1.37 1.98 3.00; O 144: 0.66 3.04 -2.30; O 72: -1.15 0.92 -3.61; In 13: 2.10 3.25 -0.63", "atoms": [{"line": "O 1s of atom 80", "is": "a hydroxyl's O", "neighbours_(and_how_many_O_each_metal_has)": "Zn at 2.06 Å (4 O), Zn at 2.11 Å (4 O), In at 2.25 Å (6 O); H at 1.001 Å", "from_the_defect_Å": 1.0, "in_the_perfect_film": "Zn at 1.93 Å (4 O), Zn at 1.96 Å (4 O), In at 2.09 Å (6 O)", "moved_from_there_Å": 0.49, "initial-state_shift_in_r²SCAN_eV": 0.76, "of_which_the_change_from_the_perfect_film_eV": 1.42, "shift_with_the_hole_eV": {"r²SCAN": 1.33, "LAK": 1.47, "HSE06": 1.37}}, {"line": "Zn 2p of atom 55", "is": "the most changed metal within 4 Å", "neighbours": "O at 1.94, 1.96, 1.98 and 2.06 Å; nearest metal Zn at 2.92 Å", "from_the_defect_Å": 2.43, "in_the_perfect_film": "O at 1.93, 1.96, 1.99 and 2.02 Å; nearest metal Zn at 2.76 Å", "moved_from_there_Å": 0.14, "initial-state_shift_in_r²SCAN_eV": 0.32, "of_which_the_change_from_the_perfect_film_eV": 0.41, "shift_with_the_hole_eV": {"r²SCAN": 0.4, "LAK": 0.4, "HSE06": 0.43}}], "other_atoms_within_4_Å": {"columns": "the atom (and its neighbours), its distance from the defect in Å, its initial-state shift in r²SCAN, and the change in that from the perfect film, in eV", "rows": ["O 125 (InGaZn) 1.63 0.22 0.34", "Zn 52 (4 O) 2.48 0.13 0.36", "In 17 (6 O) 2.51 0.27 0.20", "Zn 54 (4 O) 2.53 -0.13 0.12", "Ga 35 (4 O) 2.62 0.00 0.15", "O 118 (GaZn3) 2.69 0.27 0.12", "O 158 (In2Zn2) 2.78 0.33 0.08", "O 159 (InZn2) 2.98 -0.14 0.10", "O 111 (GaZn2) 3.29 -0.08 0.01", "Zn 65 (4 O) 3.37 0.31 0.08", "In 6 (5 O) 3.39 0.28 0.13", "O 152 (In2GaZn) 3.40 0.24 0.05", "O 155 (In2Zn) 3.42 -0.29 0.10", "O 94 (InZn3) 3.43 0.49 0.23", "O 98 (In2Zn2) 3.64 0.20 0.11", "O 97 (In4) 3.70 0.41 0.12", "Zn 37 (4 O) 3.78 0.28 0.05", "O 150 (InZn3) 3.85 0.40 0.29", "O 144 (In2Ga) 3.87 0.11 0.07", "O 72 (In3Ga) 3.90 0.52 0.08", "In 13 (6 O) 3.92 0.25 0.02"]}, "initial-state_shifts_in_r²SCAN_of_the_cell's_89_O_other_than_a_hydroxyl's": {"mean_change_from_the_perfect_film_of_the_13_within_4_Å_eV": 0.13, "greatest_eV": {"here": 0.84, "at_the_same_sites_in_the_perfect_film": 0.88}, "number_over_+0.8_eV": {"here": 1, "at_the_same_sites_in_the_perfect_film": 2}}, "rough_addition_to_the_shifts_beside_the_defect_if_it_were_alone,_with_no_background_or_free_carriers,_as_a_point_charge_in_the_film's_calculated_static_permittivity_eV": 0.19, "mean_seconds_for_one_hole_on_16_vCPUs,_with_the_last_two_starting_from_r²SCAN's_orbitals": {"the start in PBEsol": 194, "r²SCAN": 324, "LAK": 386, "HSE06": 2358}, "run_times": ["r²SCAN ground state, with core levels and field gradients, in VASP, 2 runs (162 to 163 atoms): 588 to 695 s each on 16 vCPUs (AMD EPYC).", "single points with a core hole in r²SCAN, then LAK, then HSE06, in VASP, 2 runs (163 atoms): 3,111 to 3,417 s each on 16 vCPUs (AMD EPYC, Intel Xeon).", "LAK ground state, with core levels and field gradients, in VASP (163 atoms): 679 s on 16 vCPUs (AMD EPYC).", "HSE06 ground state, with core levels and field gradients, in VASP (163 atoms): 2,834 s on 16 vCPUs (AMD EPYC)."]}